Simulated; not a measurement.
{"formula": "AuInGa4", "space_group": "C2/m", "property": "Bader charges", "method": {"name": "r²SCAN, with Bader's analysis of the density", "program": "our DFT code", "known_error": "In our tests on over 100 crystals, our DFT code's and VASP's mean charges of an element differed by 0.01 e in the median, and by about 0.3 e at most, in perchlorates, where our DFT code's match a calculation with all the electrons."}, "notes": ["Sites are numbered by element in the order of the structure's list, and are given only where an element's atoms differ by 0.05 e or more.", "A Bader charge is not an oxidation state: in a salt it's usually smaller, and in an alloy it also counts how the atoms share the space.", "Our own script averages the atoms' charges, and gives any maximum of the density on a bond between two like atoms of a non-metal or metalloid to those atoms.", "Electrons between the atoms, as in an electride, count as an atom's unless the density has a maximum there.", "The values leave out spin–orbit coupling."], "structure": {"cell": {"a": 14.444, "b": 5.345, "c": 6.313, "beta": 106.96}, "sites": [["Au", "4i", 0.1185, 0, 0.3434], ["In", "4i", 0.3105, 0, 0.6635], ["Ga", "4g", 0, 0.2566, 0], ["Ga", "4i", 0.2226, 0, 0.0514], ["Ga", "8j", 0.0984, 0.2569, 0.6928]], "relaxed_in": "r²SCAN", "starting_structure": "a calculated one from the Alexandria database"}, "values": {"mean_charges_e": {"Au": -0.99, "In": 0.55, "Ga": 0.11}, "charges_of_unlike_sites_e": {"Ga1": 0.19, "Ga2": 0.04, "Ga3": 0.1}, "mean_basin_volumes_Å3": {"Au": 23.6, "In": 20.6, "Ga": 18.1}}, "ground_state": {"method": "r²SCAN", "program": "our DFT code", "energy_above_hull_meV_per_atom": 114, "magnetic_order": "none"}, "run_times": {"this_property": ["Our DFT code, r²SCAN single point with Bader charges (12 atoms, 420 k-points): 20 s on 16 vCPUs (AMD EPYC)."]}}